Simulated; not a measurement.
{"material": "amorphous Si₀.₅Sm₀.₅O₁.₂₇N₀.₃₂ on GaN", "family": "amorphous insulators on GaN and silicon carbide", "design": {"channel": "GaN", "host": "Sm", "guest": "Si", "share": 0.5, "nitrogen": 0.2}, "what": "one periodic stack of amorphous Si₀.₅Sm₀.₅O₁.₂₇N₀.₃₂ and GaN(0001), with two interfaces", "formula": "Ga120Sm22H18N136O62Si22", "method": "Quenched from the melt with the learned potential PET-MAD, and partly relaxed in r²SCAN (our DFT code) with the channel's inner planes held. The barriers use this stack's line-up, HSE06 edges for the channel, and dielectric-dependent PBE0 edges for the vibrating glass. The channel is two mirrored halves, whose backs are capped with hydrogen and face each other across a gap.", "check_against_measurements": {"summary": "Barriers for holes were compared with 18 photoemission values from three groups, mostly of simple oxides on GaN. A change of insulator within one group's values was 0.63 eV off, against 1.03 eV for predicting no change, but among the metal oxides alone it was hardly better than predicting no change. Barriers for electrons failed the same check (1.6 eV off, no better than no change), and oxynitrides, the interface's own dipole and the other properties are unchecked.", "properties": {"barrier for holes": {"bar": "missed, with an error in a change of 0.63 eV, where 0.5 was allowed and predicting no change gives 1.03", "least_change_taken_as_resolved": "0.65 eV"}}, "failed": {"barrier for electrons": "an error in a change of 1.63 eV, against a bar of 0.50 and 1.60 for predicting no change"}}, "known_limit": "Against 12 measured cases on GaN and SiC, ten of this method's conduction edges were within about 0.8 eV, as often high as low. MgO's was about 3 eV too low, and that of an oxide of Al and Ti 1.5 eV too high. So a change in the barrier for electrons between insulators was no better than predicting none. Where our DFT code holds a lanthanide's 4f shell in the core, it uses pslibrary's PAW files with an added f projector. That projector was set by agreement with VASP, so a repeat in VASP isn't wholly independent.", "caveats": ["The learned potential treated Sm as Y. DFT has Sm with its 4f shell in the core, so the edges leave out any 4f levels.", "By our own rule, a cell is partly crystallised if its cations' strongest Bragg peak is over half a perfect crystal's. Glassy ones have 0.15 to 0.4 of it, and some lie between.", "The hybrid's gaps of these glasses can miss those of real films by about 2 eV either way. Silica's is 9.9 eV against a measured 8.9 (Afanas'ev and Stesmans, 2000), and MgO's barriers on GaN are 2.3 eV for holes and 0.1 for electrons, against a measured 1.2 and 2.8 (Supardan and colleagues, 2019)."], "against_photoemission": "This very pair wasn't compared. In the check's SiO₂ on GaN, the barrier for holes is within 0.1 eV of the median of 2 series of measurements (whose values span 1.2 eV). Nitrogen moves the valence edge, and this design may miss by another amount.", "quench_ps": 13.8, "partly_crystallised": false, "strongest_bragg_peak_of_the_cations": 0.181, "barriers_ev": {"electrons": 2.144, "holes": 0.136}, "r2scan_gap_at_one_k_point_ev": 0.689, "largest_force_left_ev_angstrom": 0.052, "structure_from_learned_potential": {"lattice_angstrom": [[9.567, 5.524, 0.0], [-9.567, 5.524, 0.0], [0.0, 0.0, 46.957]], "sites_fractional": [["Ga", 0.0021, 0.4995, 0.5957], ["Ga", 0.1597, 0.8301, 0.5958], ["Ga", 0.9964, 0.9986, 0.5998], ["Ga", 0.1636, 0.3309, 0.5995], ["Ga", 0.3345, 0.6688, 0.6015], ["Ga", 0.33, 0.1636, 0.5973], ["Ga", 0.4956, 0.4961, 0.5983], ["Ga", 0.6647, 0.8366, 0.5891], ["Ga", 0.4913, 0.9987, 0.5991], ["Ga", 0.662, 0.3301, 0.5979], ["Ga", 0.8317, 0.6686, 0.595], ["Ga", 0.8301, 0.1682, 0.5981], ["N", 0.1694, 0.668, 0.5838], ["N", 0.3273, 0.997, 0.5834], ["N", 0.1622, 0.1647, 0.5849], ["N", 0.3299, 0.4985, 0.5851], ["N", 0.4967, 0.8355, 0.5838], ["N", 0.4973, 0.3319, 0.5839], ["N", 0.6619, 0.6656, 0.5838], ["N", 0.8335, 0.0027, 0.5835], ["N", 0.6614, 0.1633, 0.5842], ["N", 0.8307, 0.4994, 0.584], ["N", 0.9957, 0.8345, 0.5825], ["N", 0.9988, 0.3301, 0.5838], ["Ga", 0.1678, 0.6671, 0.5424], ["Ga", 0.3328, 0.9999, 0.5421], ["Ga", 0.1661, 0.1668, 0.543], ["Ga", 0.3322, 0.4997, 0.5433], ["Ga", 0.4966, 0.8335, 0.5417], ["Ga", 0.4997, 0.3329, 0.5424], ["Ga", 0.6656, 0.6645, 0.5411], ["Ga", 0.8362, 0.0027, 0.5415], ["Ga", 0.6659, 0.1659, 0.5427], ["Ga", 0.8329, 0.4991, 0.5422], ["Ga", 0.0002, 0.8345, 0.5416], ["Ga", 0.0006, 0.3326, 0.5423], ["N", 0.0, 0.5, 0.5286], ["N", 0.1667, 0.8333, 0.5286], ["N", 0.0, 0.0, 0.5286], ["N", 0.1667, 0.3333, 0.5286], ["N", 0.3333, 0.6667, 0.5286], ["N", 0.3333, 0.1667, 0.5286], ["N", 0.5, 0.5, 0.5286], ["N", 0.6667, 0.8333, 0.5286], ["N", 0.5, 0.0, 0.5286], ["N", 0.6667, 0.3333, 0.5286], ["N", 0.8333, 0.6667, 0.5286], ["N", 0.8333, 0.1667, 0.5286], ["Ga", 0.0, 0.5, 0.4869], ["Ga", 0.1667, 0.8333, 0.4869], ["Ga", 0.0, 0.0, 0.4869], ["Ga", 0.1667, 0.3333, 0.4869], ["Ga", 0.3333, 0.6667, 0.4869], ["Ga", 0.3333, 0.1667, 0.4869], ["Ga", 0.5, 0.5, 0.4869], ["Ga", 0.6667, 0.8333, 0.4869], ["Ga", 0.5, 0.0, 0.4869], ["Ga", 0.6667, 0.3333, 0.4869], ["Ga", 0.8333, 0.6667, 0.4869], ["Ga", 0.8333, 0.1667, 0.4869], ["N", 0.1667, 0.6667, 0.4733], ["N", 0.3333, 1.0, 0.4733], ["N", 0.1667, 0.1667, 0.4733], ["N", 0.3333, 0.5, 0.4733], ["N", 0.5, 0.8333, 0.4733], ["N", 0.5, 0.3333, 0.4733], ["N", 0.6667, 0.6667, 0.4733], ["N", 0.8333, 1.0, 0.4733], ["N", 0.6667, 0.1667, 0.4733], ["N", 0.8333, 0.5, 0.4733], ["N", 0.0, 0.8333, 0.4733], ["N", 1.0, 0.3333, 0.4733], ["Ga", 0.1667, 0.6667, 0.4316], ["Ga", 0.3333, 1.0, 0.4316], ["Ga", 0.1667, 0.1667, 0.4316], ["Ga", 0.3333, 0.5, 0.4316], ["Ga", 0.5, 0.8333, 0.4316], ["Ga", 0.5, 0.3333, 0.4316], ["Ga", 0.6667, 0.6667, 0.4316], ["Ga", 0.8333, 1.0, 0.4316], ["Ga", 0.6667, 0.1667, 0.4316], ["Ga", 0.8333, 0.5, 0.4316], ["Ga", 0.0, 0.8333, 0.4316], ["Ga", 1.0, 0.3333, 0.4316], ["N", 0.0, 0.5, 0.418], ["N", 0.1667, 0.8333, 0.418], ["N", 0.0, 0.0, 0.418], ["N", 0.1667, 0.3333, 0.418], ["N", 0.3333, 0.6667, 0.418], ["N", 0.3333, 0.1667, 0.418], ["N", 0.5, 0.5, 0.418], ["N", 0.6667, 0.8333, 0.418], ["N", 0.5, 0.0, 0.418], ["N", 0.6667, 0.3333, 0.418], ["N", 0.8333, 0.6667, 0.418], ["N", 0.8333, 0.1667, 0.418], ["Ga", 0.0, 0.5, 0.3763], ["Ga", 0.1667, 0.8333, 0.3763], ["Ga", 0.0, 0.0, 0.3763], ["Ga", 0.1667, 0.3333, 0.3763], ["Ga", 0.3333, 0.6667, 0.3763], ["Ga", 0.3333, 0.1667, 0.3763], ["Ga", 0.5, 0.5, 0.3763], ["Ga", 0.6667, 0.8333, 0.3763], ["Ga", 0.5, 0.0, 0.3763], ["Ga", 0.6667, 0.3333, 0.3763], ["Ga", 0.8333, 0.6667, 0.3763], ["Ga", 0.8333, 0.1667, 0.3763], ["N", 0.1667, 0.6667, 0.3626], ["N", 0.3333, 1.0, 0.3626], ["N", 0.1667, 0.1667, 0.3626], ["N", 0.3333, 0.5, 0.3626], ["N", 0.5, 0.8333, 0.3626], ["N", 0.5, 0.3333, 0.3626], ["N", 0.6667, 0.6667, 0.3626], ["N", 0.8333, 1.0, 0.3626], ["N", 0.6667, 0.1667, 0.3626], ["N", 0.8333, 0.5, 0.3626], ["N", 0.0, 0.8333, 0.3626], ["N", 1.0, 0.3333, 0.3626], ["H", 0.3333, 1.0, 0.3409], ["H", 0.1667, 0.1667, 0.3409], ["H", 0.3333, 0.5, 0.3409], ["H", 0.5, 0.8333, 0.3409], ["H", 0.6667, 0.6667, 0.3409], ["H", 0.6667, 0.1667, 0.3409], ["H", 0.8333, 0.5, 0.3409], ["H", 0.0, 0.8333, 0.3409], ["H", 1.0, 0.3333, 0.3409], ["Ga", 0.0027, 0.5012, 0.0005], ["Ga", 0.1656, 0.8303, 0.9991], ["Ga", 0.0002, 0.0038, 0.0012], ["Ga", 0.1734, 0.3354, 0.9978], ["Ga", 0.333, 0.6716, 0.0004], ["Ga", 0.328, 0.1619, 0.0013], ["Ga", 0.5012, 0.4989, 0.0049], ["Ga", 0.6735, 0.8381, 0.998], ["Ga", 0.4994, 0.0045, 0.9991], ["Ga", 0.6653, 0.3351, 0.001], ["Ga", 0.8372, 0.6643, 0.9994], ["Ga", 0.8353, 0.1701, 0.0028], ["N", 0.1684, 0.6687, 0.0149], ["N", 0.3303, 0.9981, 0.0144], ["N", 0.1659, 0.1667, 0.0145], ["N", 0.337, 0.5064, 0.0133], ["N", 0.5041, 0.8372, 0.0117], ["N", 0.4927, 0.3287, 0.0147], ["N", 0.6692, 0.6674, 0.0129], ["N", 0.8343, 0.0003, 0.015], ["N", 0.6652, 0.1689, 0.0138], ["N", 0.835, 0.4985, 0.0145], ["N", 0.0002, 0.835, 0.0122], ["N", 0.0079, 0.3365, 0.0133], ["Ga", 0.1668, 0.6672, 0.0557], ["Ga", 0.3327, 0.9992, 0.0554], ["Ga", 0.1665, 0.1669, 0.0556], ["Ga", 0.3324, 0.5005, 0.0555], ["Ga", 0.501, 0.8343, 0.0544], ["Ga", 0.4989, 0.3316, 0.0563], ["Ga", 0.6684, 0.6684, 0.0553], ["Ga", 0.8335, 0.9996, 0.0558], ["Ga", 0.6659, 0.1666, 0.0554], ["Ga", 0.834, 0.4999, 0.0555], ["Ga", 0.0007, 0.8337, 0.0547], ["Ga", 0.0019, 0.3344, 0.055], ["N", 0.0, 0.5, 0.0689], ["N", 0.1667, 0.8333, 0.0689], ["N", 0.0, 0.0, 0.0689], ["N", 0.1667, 0.3333, 0.0689], ["N", 0.3333, 0.6667, 0.0689], ["N", 0.3333, 0.1667, 0.0689], ["N", 0.5, 0.5, 0.0689], ["N", 0.6667, 0.8333, 0.0689], ["N", 0.5, 0.0, 0.0689], ["N", 0.6667, 0.3333, 0.0689], ["N", 0.8333, 0.6667, 0.0689], ["N", 0.8333, 0.1667, 0.0689], ["Ga", 0.0, 0.5, 0.1106], ["Ga", 0.1667, 0.8333, 0.1106], ["Ga", 0.0, 0.0, 0.1106], ["Ga", 0.1667, 0.3333, 0.1106], ["Ga", 0.3333, 0.6667, 0.1106], ["Ga", 0.3333, 0.1667, 0.1106], ["Ga", 0.5, 0.5, 0.1106], ["Ga", 0.6667, 0.8333, 0.1106], ["Ga", 0.5, 0.0, 0.1106], ["Ga", 0.6667, 0.3333, 0.1106], ["Ga", 0.8333, 0.6667, 0.1106], ["Ga", 0.8333, 0.1667, 0.1106], ["N", 0.1667, 0.6667, 0.1243], ["N", 0.3333, 1.0, 0.1243], ["N", 0.1667, 0.1667, 0.1243], ["N", 0.3333, 0.5, 0.1243], ["N", 0.5, 0.8333, 0.1243], ["N", 0.5, 0.3333, 0.1243], ["N", 0.6667, 0.6667, 0.1243], ["N", 0.8333, 1.0, 0.1243], ["N", 0.6667, 0.1667, 0.1243], ["N", 0.8333, 0.5, 0.1243], ["N", 0.0, 0.8333, 0.1243], ["N", 1.0, 0.3333, 0.1243], ["Ga", 0.1667, 0.6667, 0.1659], ["Ga", 0.3333, 1.0, 0.1659], ["Ga", 0.1667, 0.1667, 0.1659], ["Ga", 0.3333, 0.5, 0.1659], ["Ga", 0.5, 0.8333, 0.1659], ["Ga", 0.5, 0.3333, 0.1659], ["Ga", 0.6667, 0.6667, 0.1659], ["Ga", 0.8333, 1.0, 0.1659], ["Ga", 0.6667, 0.1667, 0.1659], ["Ga", 0.8333, 0.5, 0.1659], ["Ga", 0.0, 0.8333, 0.1659], ["Ga", 1.0, 0.3333, 0.1659], ["N", 0.0, 0.5, 0.1796], ["N", 0.1667, 0.8333, 0.1796], ["N", 0.0, 0.0, 0.1796], ["N", 0.1667, 0.3333, 0.1796], ["N", 0.3333, 0.6667, 0.1796], ["N", 0.3333, 0.1667, 0.1796], ["N", 0.5, 0.5, 0.1796], ["N", 0.6667, 0.8333, 0.1796], ["N", 0.5, 0.0, 0.1796], ["N", 0.6667, 0.3333, 0.1796], ["N", 0.8333, 0.6667, 0.1796], ["N", 0.8333, 0.1667, 0.1796], ["Ga", 0.0, 0.5, 0.2212], ["Ga", 0.1667, 0.8333, 0.2212], ["Ga", 0.0, 0.0, 0.2212], ["Ga", 0.1667, 0.3333, 0.2212], ["Ga", 0.3333, 0.6667, 0.2212], ["Ga", 0.3333, 0.1667, 0.2212], ["Ga", 0.5, 0.5, 0.2212], ["Ga", 0.6667, 0.8333, 0.2212], ["Ga", 0.5, 0.0, 0.2212], ["Ga", 0.6667, 0.3333, 0.2212], ["Ga", 0.8333, 0.6667, 0.2212], ["Ga", 0.8333, 0.1667, 0.2212], ["N", 0.1667, 0.6667, 0.2349], ["N", 0.3333, 1.0, 0.2349], ["N", 0.1667, 0.1667, 0.2349], ["N", 0.3333, 0.5, 0.2349], ["N", 0.5, 0.8333, 0.2349], ["N", 0.5, 0.3333, 0.2349], ["N", 0.6667, 0.6667, 0.2349], ["N", 0.8333, 1.0, 0.2349], ["N", 0.6667, 0.1667, 0.2349], ["N", 0.8333, 0.5, 0.2349], ["N", 0.0, 0.8333, 0.2349], ["N", 1.0, 0.3333, 0.2349], ["H", 0.3333, 1.0, 0.2566], ["H", 0.1667, 0.1667, 0.2566], ["H", 0.3333, 0.5, 0.2566], ["H", 0.5, 0.8333, 0.2566], ["H", 0.6667, 0.6667, 0.2566], ["H", 0.6667, 0.1667, 0.2566], ["H", 0.8333, 0.5, 0.2566], ["H", 0.0, 0.8333, 0.2566], ["H", 1.0, 0.3333, 0.2566], ["N", 0.1815, 0.0098, 0.7495], ["Sm", 0.1635, 0.5265, 0.8601], ["Si", 0.636, 0.0401, 0.8528], ["Si", 0.084, 0.598, 0.7889], ["O", 0.1882, 0.1757, 0.912], ["O", 0.122, 0.8292, 0.6352], ["O", 0.184, 0.1161, 0.8423], ["O", 0.4656, 0.0236, 0.9616], ["Sm", 0.8498, 0.508, 0.6565], ["Si", 0.3928, 0.0361, 0.882], ["O", 0.7811, 0.3395, 0.6902], ["O", 0.2244, 0.1389, 0.6934], ["O", 0.0617, 0.855, 0.8209], ["O", 0.9041, 0.3712, 0.7382], ["O", 0.666, 0.5626, 0.8042], ["Sm", 0.5338, 0.663, 0.8646], ["N", 0.7261, 0.8675, 0.9591], ["O", 0.4834, 0.8384, 0.7108], ["Sm", 0.2972, 0.4608, 0.7974], ["O", 0.7042, 0.9679, 0.7433], ["Si", 0.1642, 0.6614, 0.9472], ["N", 0.7365, 0.484, 0.9129], ["Si", 0.1335, 0.9458, 0.8482], ["O", 0.5076, 0.9915, 0.8757], ["O", 0.3061, 0.657, 0.9597], ["O", 0.8245, 0.1582, 0.637], ["Sm", 0.9535, 0.1275, 0.6673], ["O", 0.3539, 0.5951, 0.8355], ["O", 0.0316, 0.5316, 0.9624], ["O", 0.3297, 0.1617, 0.6367], ["O", 0.4578, 0.2039, 0.8801], ["O", 0.0221, 0.3212, 0.693], ["O", 0.5555, 0.3913, 0.7342], ["Sm", 0.2839, 0.9904, 0.6644], ["O", 0.6275, 0.2634, 0.7759], ["Sm", 0.9702, 0.2454, 0.7633], ["O", 0.3781, 0.5139, 0.6878], ["Sm", 0.4151, 0.208, 0.7599], ["Si", 0.4067, 0.9293, 0.7174], ["O", 0.4225, 0.3309, 0.8011], ["Si", 0.3171, 0.9795, 0.9474], ["O", 0.6751, 0.3306, 0.6369], ["Sm", 0.5003, 0.5506, 0.7279], ["O", 0.0099, 0.4981, 0.6344], ["O", 0.173, 0.7527, 0.7734], ["O", 0.0124, 0.057, 0.9596], ["Si", 0.6566, 0.9017, 0.7112], ["N", 0.0312, 0.5619, 0.6918], ["Si", 0.6451, 0.6767, 0.7823], ["O", 0.7266, 0.6602, 0.7547], ["N", 0.6718, 0.7598, 0.7039], ["O", 0.5912, 0.5779, 0.9482], ["Si", 0.7009, 0.5032, 0.9458], ["O", 0.1066, 0.6092, 0.8234], ["O", 0.9975, 0.077, 0.725], ["Si", 0.177, 0.1741, 0.9459], ["Si", 0.8476, 0.0368, 0.9484], ["Si", 0.0559, 0.7142, 0.7046], ["N", 0.974, 0.972, 0.6398], ["Si", 0.7729, 0.8872, 0.8287], ["O", 0.161, 0.3222, 0.6407], ["Sm", 0.3084, 0.2897, 0.8745], ["O", 0.8371, 0.2453, 0.7967], ["O", 0.8378, 0.6362, 0.961], ["N", 0.7178, 0.8385, 0.7955], ["O", 0.5925, 0.0694, 0.8184], ["O", 0.8591, 0.0655, 0.9155], ["Si", 0.6786, 0.7434, 0.9331], ["Si", 0.5607, 0.4136, 0.8203], ["Si", 0.2282, 0.8852, 0.751], ["N", 0.1838, 0.8205, 0.9585], ["O", 0.7533, 0.1939, 0.8628], ["Sm", 0.7724, 0.4717, 0.7503], ["O", 0.0349, 0.8804, 0.8765], ["Sm", 0.946, 0.6739, 0.9056], ["O", 0.7329, 0.0239, 0.6872], ["O", 0.9098, 0.5486, 0.8667], ["O", 0.4638, 0.0577, 0.695], ["Sm", 0.8812, 0.8333, 0.7262], ["O", 0.1271, 0.4839, 0.7773], ["N", 0.4792, 0.6322, 0.772], ["O", 0.466, 0.0042, 0.6376], ["O", 0.9522, 0.6781, 0.7323], ["O", 0.3233, 0.9845, 0.9132], ["N", 0.2381, 0.3324, 0.9608], ["Sm", 0.3383, 0.3251, 0.6625], ["O", 0.1384, 0.316, 0.8474], ["Sm", 0.5366, 0.6808, 0.6606], ["N", 0.6569, 0.8995, 0.8518], ["Sm", 0.3655, 0.5294, 0.9335], ["O", 0.1443, 0.6386, 0.9128], ["Si", 0.165, 0.1255, 0.7269], ["O", 0.5523, 0.7197, 0.9116], ["N", 0.362, 0.682, 0.6405], ["Sm", 0.7014, 0.3509, 0.8767], ["Sm", 0.1794, 0.52, 0.6631], ["O", 0.2731, 0.1019, 0.96], ["N", 0.9948, 0.8019, 0.6841], ["O", 0.109, 0.2282, 0.7958], ["O", 0.8316, 0.1546, 0.9647], ["Si", 0.9362, 0.3949, 0.7043], ["Si", 0.6893, 0.2302, 0.8041], ["O", 0.5259, 0.4497, 0.8518], ["Sm", 0.6479, 0.1465, 0.6625], ["N", 0.2262, 0.8269, 0.7152], ["Si", 0.9793, 0.8288, 0.6489], ["O", 0.5103, 0.4979, 0.6377], ["O", 0.3235, 0.4882, 0.8893], ["O", 0.6273, 0.3653, 0.9651], ["O", 0.7703, 0.754, 0.8473], ["N", 0.9216, 0.0354, 0.836], ["O", 0.8415, 0.6854, 0.6354], ["O", 0.8116, 0.7764, 0.9135], ["N", 0.4122, 0.9715, 0.7531], ["O", 0.6636, 0.3432, 0.8263], ["Si", 0.0734, 0.1694, 0.8281], ["O", 0.9177, 0.5517, 0.7871], ["Sm", 0.9007, 0.6493, 0.8279], ["Sm", 0.5485, 0.8837, 0.7766], ["Sm", 0.8816, 0.9533, 0.8824], ["O", 0.2791, 0.9548, 0.8572], ["O", 0.2616, 0.2798, 0.7422]]}, "structure_after_r2scan": {"lattice_angstrom": [[9.567, 5.524, 0.0], [-9.567, 5.524, 0.0], [0.0, 0.0, 46.957]], "sites_fractional": [["Ga", 0.0057, 0.5004, 0.596], ["Ga", 0.1642, 0.8306, 0.5943], ["Ga", 0.0013, 0.9991, 0.5989], ["Ga", 0.169, 0.3318, 0.5999], ["Ga", 0.3418, 0.6718, 0.6009], ["Ga", 0.3332, 0.1638, 0.5979], ["Ga", 0.5002, 0.4979, 0.5988], ["Ga", 0.6671, 0.8376, 0.5894], ["Ga", 0.4955, 0.0003, 0.5992], ["Ga", 0.6667, 0.3318, 0.5987], ["Ga", 0.8346, 0.6698, 0.5945], ["Ga", 0.8349, 0.1669, 0.5993], ["N", 0.1733, 0.6674, 0.5834], ["N", 0.3319, 0.9991, 0.5831], ["N", 0.1671, 0.1664, 0.5846], ["N", 0.3345, 0.4994, 0.585], ["N", 0.5007, 0.8385, 0.5831], ["N", 0.5012, 0.3327, 0.5844], ["N", 0.6646, 0.6668, 0.5835], ["N", 0.8369, 0.0026, 0.5834], ["N", 0.6671, 0.1653, 0.5848], ["N", 0.8345, 0.5006, 0.584], ["N", 0.9988, 0.8345, 0.5816], ["N", 0.0024, 0.3302, 0.5844], ["Ga", 0.1682, 0.6666, 0.5424], ["Ga", 0.3338, 0.0007, 0.5422], ["Ga", 0.1671, 0.1673, 0.5431], ["Ga", 0.3328, 0.4996, 0.5435], ["Ga", 0.4971, 0.834, 0.5417], ["Ga", 0.5001, 0.3329, 0.5429], ["Ga", 0.6656, 0.6647, 0.5413], ["Ga", 0.8364, 0.003, 0.5417], ["Ga", 0.6667, 0.1662, 0.5433], ["Ga", 0.8333, 0.499, 0.5424], ["Ga", 0.0003, 0.8345, 0.5413], ["Ga", 0.0009, 0.3323, 0.5429], ["N", 0.0, 0.5, 0.5286], ["N", 0.1667, 0.8333, 0.5286], ["N", 0.0, 0.0, 0.5286], ["N", 0.1667, 0.3333, 0.5286], ["N", 0.3333, 0.6667, 0.5286], ["N", 0.3333, 0.1667, 0.5286], ["N", 0.5, 0.5, 0.5286], ["N", 0.6667, 0.8333, 0.5286], ["N", 0.5, 0.0, 0.5286], ["N", 0.6667, 0.3333, 0.5286], ["N", 0.8333, 0.6667, 0.5286], ["N", 0.8333, 0.1667, 0.5286], ["Ga", 0.0, 0.5, 0.4869], ["Ga", 0.1667, 0.8333, 0.4869], ["Ga", 0.0, 0.0, 0.4869], ["Ga", 0.1667, 0.3333, 0.4869], ["Ga", 0.3333, 0.6667, 0.4869], ["Ga", 0.3333, 0.1667, 0.4869], ["Ga", 0.5, 0.5, 0.4869], ["Ga", 0.6667, 0.8333, 0.4869], ["Ga", 0.5, 0.0, 0.4869], ["Ga", 0.6667, 0.3333, 0.4869], ["Ga", 0.8333, 0.6667, 0.4869], ["Ga", 0.8333, 0.1667, 0.4869], ["N", 0.1667, 0.6667, 0.4733], ["N", 0.3333, 1.0, 0.4733], ["N", 0.1667, 0.1667, 0.4733], ["N", 0.3333, 0.5, 0.4733], ["N", 0.5, 0.8333, 0.4733], ["N", 0.5, 0.3333, 0.4733], ["N", 0.6667, 0.6667, 0.4733], ["N", 0.8333, 1.0, 0.4733], ["N", 0.6667, 0.1667, 0.4733], ["N", 0.8333, 0.5, 0.4733], ["N", 0.0, 0.8333, 0.4733], ["N", 1.0, 0.3333, 0.4733], ["Ga", 0.1667, 0.6667, 0.4316], ["Ga", 0.3333, 1.0, 0.4316], ["Ga", 0.1667, 0.1667, 0.4316], ["Ga", 0.3333, 0.5, 0.4316], ["Ga", 0.5, 0.8333, 0.4316], ["Ga", 0.5, 0.3333, 0.4316], ["Ga", 0.6667, 0.6667, 0.4316], ["Ga", 0.8333, 1.0, 0.4316], ["Ga", 0.6667, 0.1667, 0.4316], ["Ga", 0.8333, 0.5, 0.4316], ["Ga", 0.0, 0.8333, 0.4316], ["Ga", 1.0, 0.3333, 0.4316], ["N", 0.0, 0.5, 0.418], ["N", 0.1667, 0.8333, 0.418], ["N", 0.0, 0.0, 0.418], ["N", 0.1667, 0.3333, 0.418], ["N", 0.3333, 0.6667, 0.418], ["N", 0.3333, 0.1667, 0.418], ["N", 0.5, 0.5, 0.418], ["N", 0.6667, 0.8333, 0.418], ["N", 0.5, 0.0, 0.418], ["N", 0.6667, 0.3333, 0.418], ["N", 0.8333, 0.6667, 0.418], ["N", 0.8333, 0.1667, 0.418], ["Ga", 0.0, 0.5, 0.3763], ["Ga", 0.1667, 0.8333, 0.3763], ["Ga", 0.0, 0.0, 0.3763], ["Ga", 0.1667, 0.3333, 0.3763], ["Ga", 0.3333, 0.6667, 0.3763], ["Ga", 0.3333, 0.1667, 0.3763], ["Ga", 0.5, 0.5, 0.3763], ["Ga", 0.6667, 0.8333, 0.3763], ["Ga", 0.5, 0.0, 0.3763], ["Ga", 0.6667, 0.3333, 0.3763], ["Ga", 0.8333, 0.6667, 0.3763], ["Ga", 0.8333, 0.1667, 0.3763], ["N", 0.1667, 0.6667, 0.3626], ["N", 0.3333, 1.0, 0.3626], ["N", 0.1667, 0.1667, 0.3626], ["N", 0.3333, 0.5, 0.3626], ["N", 0.5, 0.8333, 0.3626], ["N", 0.5, 0.3333, 0.3626], ["N", 0.6667, 0.6667, 0.3626], ["N", 0.8333, 1.0, 0.3626], ["N", 0.6667, 0.1667, 0.3626], ["N", 0.8333, 0.5, 0.3626], ["N", 0.0, 0.8333, 0.3626], ["N", 1.0, 0.3333, 0.3626], ["H", 0.3333, 1.0, 0.3409], ["H", 0.1667, 0.1667, 0.3409], ["H", 0.3333, 0.5, 0.3409], ["H", 0.5, 0.8333, 0.3409], ["H", 0.6667, 0.6667, 0.3409], ["H", 0.6667, 0.1667, 0.3409], ["H", 0.8333, 0.5, 0.3409], ["H", 0.0, 0.8333, 0.3409], ["H", 1.0, 0.3333, 0.3409], ["Ga", 0.0013, 0.5, 0.0003], ["Ga", 0.1637, 0.8289, 0.9989], ["Ga", 0.9974, 0.0021, 0.0012], ["Ga", 0.1723, 0.3322, 0.9969], ["Ga", 0.3329, 0.671, 0.0023], ["Ga", 0.3267, 0.1606, 0.0007], ["Ga", 0.5009, 0.4977, 0.0044], ["Ga", 0.6719, 0.837, 0.9982], ["Ga", 0.4975, 0.0028, 0.9986], ["Ga", 0.6628, 0.3344, 0.001], ["Ga", 0.8355, 0.6631, 0.9996], ["Ga", 0.834, 0.1697, 0.0022], ["N", 0.1659, 0.6679, 0.0152], ["N", 0.329, 0.997, 0.014], ["N", 0.1648, 0.1647, 0.0142], ["N", 0.3353, 0.5028, 0.0132], ["N", 0.5042, 0.8379, 0.0124], ["N", 0.4905, 0.3272, 0.015], ["N", 0.6681, 0.6665, 0.0131], ["N", 0.8331, 0.0003, 0.015], ["N", 0.6635, 0.1678, 0.0134], ["N", 0.8337, 0.4969, 0.0145], ["N", 0.9989, 0.8341, 0.0123], ["N", 0.0072, 0.3356, 0.013], ["Ga", 0.166, 0.6671, 0.0559], ["Ga", 0.3326, 0.9992, 0.0552], ["Ga", 0.1666, 0.1668, 0.0554], ["Ga", 0.3322, 0.4996, 0.0555], ["Ga", 0.5015, 0.835, 0.0546], ["Ga", 0.4984, 0.3315, 0.0563], ["Ga", 0.6681, 0.6681, 0.0553], ["Ga", 0.8334, 0.9998, 0.0558], ["Ga", 0.6657, 0.1665, 0.0551], ["Ga", 0.8339, 0.4996, 0.0555], ["Ga", 0.0005, 0.8337, 0.0547], ["Ga", 0.002, 0.3343, 0.0547], ["N", 0.0, 0.5, 0.0689], ["N", 0.1667, 0.8333, 0.0689], ["N", 0.0, 0.0, 0.0689], ["N", 0.1667, 0.3333, 0.0689], ["N", 0.3333, 0.6667, 0.0689], ["N", 0.3333, 0.1667, 0.0689], ["N", 0.5, 0.5, 0.0689], ["N", 0.6667, 0.8333, 0.0689], ["N", 0.5, 0.0, 0.0689], ["N", 0.6667, 0.3333, 0.0689], ["N", 0.8333, 0.6667, 0.0689], ["N", 0.8333, 0.1667, 0.0689], ["Ga", 0.0, 0.5, 0.1106], ["Ga", 0.1667, 0.8333, 0.1106], ["Ga", 0.0, 0.0, 0.1106], ["Ga", 0.1667, 0.3333, 0.1106], ["Ga", 0.3333, 0.6667, 0.1106], ["Ga", 0.3333, 0.1667, 0.1106], ["Ga", 0.5, 0.5, 0.1106], ["Ga", 0.6667, 0.8333, 0.1106], ["Ga", 0.5, 0.0, 0.1106], ["Ga", 0.6667, 0.3333, 0.1106], ["Ga", 0.8333, 0.6667, 0.1106], ["Ga", 0.8333, 0.1667, 0.1106], ["N", 0.1667, 0.6667, 0.1243], ["N", 0.3333, 1.0, 0.1243], ["N", 0.1667, 0.1667, 0.1243], ["N", 0.3333, 0.5, 0.1243], ["N", 0.5, 0.8333, 0.1243], ["N", 0.5, 0.3333, 0.1243], ["N", 0.6667, 0.6667, 0.1243], ["N", 0.8333, 1.0, 0.1243], ["N", 0.6667, 0.1667, 0.1243], ["N", 0.8333, 0.5, 0.1243], ["N", 0.0, 0.8333, 0.1243], ["N", 1.0, 0.3333, 0.1243], ["Ga", 0.1667, 0.6667, 0.1659], ["Ga", 0.3333, 1.0, 0.1659], ["Ga", 0.1667, 0.1667, 0.1659], ["Ga", 0.3333, 0.5, 0.1659], ["Ga", 0.5, 0.8333, 0.1659], ["Ga", 0.5, 0.3333, 0.1659], ["Ga", 0.6667, 0.6667, 0.1659], ["Ga", 0.8333, 1.0, 0.1659], ["Ga", 0.6667, 0.1667, 0.1659], ["Ga", 0.8333, 0.5, 0.1659], ["Ga", 0.0, 0.8333, 0.1659], ["Ga", 1.0, 0.3333, 0.1659], ["N", 0.0, 0.5, 0.1796], ["N", 0.1667, 0.8333, 0.1796], ["N", 0.0, 0.0, 0.1796], ["N", 0.1667, 0.3333, 0.1796], ["N", 0.3333, 0.6667, 0.1796], ["N", 0.3333, 0.1667, 0.1796], ["N", 0.5, 0.5, 0.1796], ["N", 0.6667, 0.8333, 0.1796], ["N", 0.5, 0.0, 0.1796], ["N", 0.6667, 0.3333, 0.1796], ["N", 0.8333, 0.6667, 0.1796], ["N", 0.8333, 0.1667, 0.1796], ["Ga", 0.0, 0.5, 0.2212], ["Ga", 0.1667, 0.8333, 0.2212], ["Ga", 0.0, 0.0, 0.2212], ["Ga", 0.1667, 0.3333, 0.2212], ["Ga", 0.3333, 0.6667, 0.2212], ["Ga", 0.3333, 0.1667, 0.2212], ["Ga", 0.5, 0.5, 0.2212], ["Ga", 0.6667, 0.8333, 0.2212], ["Ga", 0.5, 0.0, 0.2212], ["Ga", 0.6667, 0.3333, 0.2212], ["Ga", 0.8333, 0.6667, 0.2212], ["Ga", 0.8333, 0.1667, 0.2212], ["N", 0.1667, 0.6667, 0.2349], ["N", 0.3333, 1.0, 0.2349], ["N", 0.1667, 0.1667, 0.2349], ["N", 0.3333, 0.5, 0.2349], ["N", 0.5, 0.8333, 0.2349], ["N", 0.5, 0.3333, 0.2349], ["N", 0.6667, 0.6667, 0.2349], ["N", 0.8333, 1.0, 0.2349], ["N", 0.6667, 0.1667, 0.2349], ["N", 0.8333, 0.5, 0.2349], ["N", 0.0, 0.8333, 0.2349], ["N", 1.0, 0.3333, 0.2349], ["H", 0.3333, 1.0, 0.2566], ["H", 0.1667, 0.1667, 0.2566], ["H", 0.3333, 0.5, 0.2566], ["H", 0.5, 0.8333, 0.2566], ["H", 0.6667, 0.6667, 0.2566], ["H", 0.6667, 0.1667, 0.2566], ["H", 0.8333, 0.5, 0.2566], ["H", 0.0, 0.8333, 0.2566], ["H", 1.0, 0.3333, 0.2566], ["N", 0.1636, 0.9961, 0.7498], ["Sm", 0.1448, 0.5177, 0.8635], ["Si", 0.619, 0.0255, 0.8482], ["Si", 0.0777, 0.5946, 0.7899], ["O", 0.1605, 0.1435, 0.9115], ["O", 0.1273, 0.8237, 0.6327], ["O", 0.1597, 0.0923, 0.8464], ["O", 0.4612, 0.0171, 0.9609], ["Sm", 0.8602, 0.5194, 0.6588], ["Si", 0.3939, 0.0184, 0.8812], ["O", 0.789, 0.3478, 0.6943], ["O", 0.2109, 0.1314, 0.6944], ["O", 0.0643, 0.8544, 0.8176], ["O", 0.9216, 0.3659, 0.7392], ["O", 0.6603, 0.5672, 0.8115], ["Sm", 0.533, 0.6698, 0.8634], ["N", 0.7216, 0.867, 0.9593], ["O", 0.4963, 0.8424, 0.7193], ["Sm", 0.2878, 0.454, 0.7998], ["O", 0.7257, 0.994, 0.7478], ["Si", 0.1711, 0.6604, 0.9485], ["N", 0.7328, 0.482, 0.9139], ["Si", 0.1367, 0.9294, 0.8462], ["O", 0.5006, 0.9623, 0.8744], ["O", 0.3109, 0.6644, 0.9628], ["O", 0.8308, 0.1447, 0.638], ["Sm", 0.9622, 0.1096, 0.6717], ["O", 0.3401, 0.59, 0.8377], ["O", 0.0321, 0.53, 0.962], ["O", 0.3347, 0.1595, 0.637], ["O", 0.4609, 0.186, 0.8811], ["O", 0.0278, 0.3211, 0.6915], ["O", 0.5426, 0.3748, 0.7303], ["Sm", 0.2826, 0.9789, 0.6661], ["O", 0.6299, 0.275, 0.7772], ["Sm", 0.9472, 0.2098, 0.7636], ["O", 0.3936, 0.5301, 0.688], ["Sm", 0.4089, 0.2033, 0.7618], ["Si", 0.4124, 0.9299, 0.7212], ["O", 0.4214, 0.3225, 0.8067], ["Si", 0.313, 0.9727, 0.9464], ["O", 0.6846, 0.3339, 0.6375], ["Sm", 0.5005, 0.5543, 0.7308], ["O", 0.0171, 0.5011, 0.6346], ["O", 0.1693, 0.7478, 0.7741], ["O", 0.0052, 0.0497, 0.96], ["Si", 0.6705, 0.9081, 0.717], ["N", 0.0434, 0.5647, 0.6942], ["Si", 0.6499, 0.6679, 0.7858], ["O", 0.7081, 0.6191, 0.7589], ["N", 0.6891, 0.7675, 0.712], ["O", 0.5931, 0.5822, 0.9485], ["Si", 0.6951, 0.5025, 0.9464], ["O", 0.0996, 0.612, 0.8247], ["O", 0.9928, 0.0773, 0.7265], ["Si", 0.1672, 0.1622, 0.9455], ["Si", 0.8419, 0.034, 0.9483], ["Si", 0.0617, 0.718, 0.7057], ["N", 0.9884, 0.9737, 0.6384], ["Si", 0.7766, 0.8901, 0.8268], ["O", 0.1811, 0.3294, 0.6403], ["Sm", 0.312, 0.2824, 0.8746], ["O", 0.8195, 0.2262, 0.799], ["O", 0.8363, 0.631, 0.9616], ["N", 0.7697, 0.8368, 0.7925], ["O", 0.5647, 0.0815, 0.8193], ["O", 0.8504, 0.0568, 0.9153], ["Si", 0.6816, 0.7475, 0.9326], ["Si", 0.5616, 0.4119, 0.8247], ["Si", 0.225, 0.8819, 0.7526], ["N", 0.1775, 0.8155, 0.9578], ["O", 0.7431, 0.165, 0.8619], ["Sm", 0.7699, 0.4549, 0.7461], ["O", 0.0361, 0.8392, 0.8731], ["Sm", 0.9508, 0.665, 0.9098], ["O", 0.7325, 0.0131, 0.6897], ["O", 0.9262, 0.5286, 0.8708], ["O", 0.4716, 0.0513, 0.6973], ["Sm", 0.8865, 0.8395, 0.7436], ["O", 0.1232, 0.4824, 0.7796], ["N", 0.4881, 0.6397, 0.7778], ["O", 0.4727, 0.0045, 0.6376], ["O", 0.9533, 0.6822, 0.7325], ["O", 0.3172, 0.9659, 0.9121], ["N", 0.2319, 0.3226, 0.9596], ["Sm", 0.3563, 0.3286, 0.6649], ["O", 0.1392, 0.308, 0.8476], ["Sm", 0.5641, 0.6977, 0.6616], ["N", 0.6202, 0.8855, 0.8339], ["Sm", 0.3612, 0.5339, 0.9334], ["O", 0.1688, 0.6294, 0.9147], ["Si", 0.1589, 0.1208, 0.728], ["O", 0.5562, 0.7249, 0.9113], ["N", 0.3867, 0.6937, 0.6393], ["Sm", 0.7069, 0.3333, 0.8792], ["Sm", 0.196, 0.5284, 0.6634], ["O", 0.2691, 0.0949, 0.9587], ["N", 0.0136, 0.7984, 0.6812], ["O", 0.1044, 0.2083, 0.7967], ["O", 0.8318, 0.1563, 0.9642], ["Si", 0.9502, 0.3968, 0.7055], ["Si", 0.683, 0.2342, 0.8055], ["O", 0.5314, 0.4455, 0.8567], ["Sm", 0.6574, 0.1469, 0.664], ["N", 0.2325, 0.8284, 0.7169], ["Si", 0.989, 0.8285, 0.6473], ["O", 0.5259, 0.505, 0.6378], ["O", 0.3179, 0.4765, 0.89], ["O", 0.6181, 0.3641, 0.9656], ["O", 0.7717, 0.7747, 0.8509], ["N", 0.9071, 0.0421, 0.8381], ["O", 0.8434, 0.6911, 0.6344], ["O", 0.8199, 0.7815, 0.9147], ["N", 0.4079, 0.976, 0.7562], ["O", 0.6742, 0.3522, 0.8287], ["Si", 0.0647, 0.1608, 0.8292], ["O", 0.9117, 0.5473, 0.7875], ["Sm", 0.9008, 0.6432, 0.8311], ["Sm", 0.5517, 0.8846, 0.7826], ["Sm", 0.9315, 0.9727, 0.8838], ["O", 0.2873, 0.9521, 0.8546], ["O", 0.2536, 0.2742, 0.7434]]}, "definitions": "The barrier for holes is the channel's valence edge less the insulator's, and that for electrons is the insulator's conduction edge less the channel's. By our own rule, the glass's valence edge passes over one filled level for every 20 anions, which in oxides usually puts it 0.2 to 0.7 eV under the highest, and with nitrogen can put it further. Its conduction edge passes over up to as many empty levels that are spread over fewer than ten atoms.", "run_times": ["r²SCAN and HSE06 on the channel's crystal in our DFT code (4 atoms): 11 s on 16 vCPUs (Intel Xeon).", "melt, quench and vibrations of the glass with PET-MAD, 6 runs (109 atoms): 1,698 to 2,359 s each on 4 vCPUs (AMD EPYC).", "r²SCAN relaxation of the glass in our DFT code, 6 runs (109 atoms): 157 to 579 s each on 16 vCPUs (AMD EPYC, Intel Xeon).", "levels of the glass in our DFT code, once with HSE06 and twice with dielectric-dependent PBE0, 6 runs (109 atoms): 177 to 545 s each on 16 vCPUs (AMD EPYC, Intel Xeon).", "melt and quench of the insulator on the channel with PET-MAD, 10 runs (290 atoms): 582 to 1,493 s each on 16 vCPUs (AMD EPYC, Intel Xeon).", "r²SCAN relaxation of the stack in our DFT code, 10 runs (380 atoms): 425 to 920 s each on 16 vCPUs (AMD EPYC, Intel Xeon)."]}